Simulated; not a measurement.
{"formula": "Cu9O2(SeO3)4Cl6", "space_group": "C2/m", "property": "band gap", "method": {"name": "HSE06, without phonons or spin–orbit coupling", "program": "dft", "known_error": "In our tests on nine magnetic oxides of copper, HSE06's gap was always wider than the measured one, by 1.4 eV on average."}, "notes": ["Whether the gap is direct is judged in the zone of the magnetic cell, which is twice as large as the crystal's primitive cell and folds its bands.", "Excitations within a partly filled d shell can absorb light far below this gap.", "The remaining notes are on the crystal's structure and ground state.", "r²SCAN binds monovalent Cu in oxides too weakly against divalent Cu and the metal, by about 0.1 eV for each Cu atom in our test against measurement. So it makes Cu₂O unstable against CuO and Cu, though the real one is stable. r²SCAN binds monovalent Cu in halides too weakly against divalent Cu and the metal, by 0.3 to 0.5 eV for each Cu atom in our tests against measurement. So it makes the real CuCl, CuBr and CuI unstable, and halides with less Cu too stable.", "r²SCAN can choose the wrong magnetic order, or give one to a crystal that really has none."], "structure": {"cell": {"a": 14.98, "b": 6.274, "c": 12.975, "beta": 119.9}, "sites": [["Cu", "2a", 0, 0, 0], ["Cu", "4f", 0.25, 0.25, 0.5], ["Cu", "4i", 0.1169, 0, 0.288], ["Cu", "4i", 0.2143, 0, 0.7639], ["Cu", "4i", 0.3802, 0, 0.4069], ["Se", "4i", 0.2485, 0, 0.1389], ["Se", "4i", 0.4619, 0, 0.7003], ["Cl", "4i", 0.0524, 0, 0.8578], ["Cl", "4i", 0.1316, 0, 0.563], ["Cl", "4i", 0.3481, 0, 0.9473], ["O", "4i", 0.1326, 0, 0.1356], ["O", "4i", 0.2595, 0, 0.4208], ["O", "4i", 0.4837, 0, 0.5825], ["O", "8j", 0.1254, 0.2975, 0.3407], ["O", "8j", 0.187, 0.3064, 0.7554]], "relaxed_in": "r²SCAN", "starting_structure": "a measured one from the Crystallography Open Database"}, "values": {"band_gap_eV": 2.76, "gap_type": "indirect", "least_direct_gap_eV": 2.87, "sizes_of_the_largest_moments_within_atomic_spheres_μB": {"Cu": 0.76, "O": 0.12, "Cl": 0.11}}, "ground_state": {"method": "r²SCAN", "program": "dft", "energy_above_hull_meV_per_atom": 4, "band_gap_eV": 0.58, "magnetic_order": "antiferromagnetic"}, "run_times": {"this_property": ["HSE06 single point with band energies (66 atoms, 9 k-points, bands at 3 k-points, spin-polarised): 1.9 min on 32 vCPUs (AMD EPYC)."]}}